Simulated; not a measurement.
{"material": "amorphous Si₄₈H₂₈C₁₈N₆ at 1.951 g/cm³", "nominal_atomic_percent": {"C": 18.0, "H": 28.0, "N": 6.0, "Si": 48.0}, "how_its_cells_were_made": "Learned potentials (NEPs) cooled 6 melts of about 123 atoms (starting temperature 2900 to 3200 K) at 6.4 to 7.1 K/ps, at the stated density. Of several coolings of each, the amorphous one of lowest energy was annealed by the learned potential PET-MAD. The amorphous ones were 3 from NEP89 and 2 from the NEP fitted to PBEsol. VASP, in r²SCAN+rVV10 without spin, then relaxed each glass's atoms at 0 K. Springs hindered gas molecules from forming while it was hot. The density is an input. So fast a quench leaves far more dangling bonds than a real film has, and the composition may really crystallise or unmix.", "caution": "Some of these results are doubtful; see the notes after them.", "remarks": ["Some of these results are doubtful; see the notes after them."], "cell": "Number 1 of 5. One cell's values scatter about the glass's.", "atoms_in_the_cell": {"C": 22, "H": 35, "N": 7, "Si": 59}, "structure": {"method": "A learned potential's quench, last relaxed in r²SCAN+rVV10 by our DFT code.", "cubic_cell_side_angstrom": 12.048, "positions_angstrom": {"C": [[10.21, 3.45, 4.05], [5.62, 7.02, 11.33], [10.46, 1.19, 0.08], [11.04, 4.31, 7.59], [9.53, 3.09, 2.73], [3.23, 5.21, 5.49], [3.56, 3.54, 1.85], [6.91, 4.63, 4.99], [6.88, 2.64, 0.32], [3.8, 2.91, 0.48], [0.32, 2.0, 2.11], [1.28, 1.71, 11.11], [0.54, 4.12, 7.43], [2.17, 10.3, 6.61], [3.58, 5.04, 6.98], [6.88, 4.45, 3.67], [10.79, 1.73, 9.03], [3.29, 2.14, 9.77], [10.8, 1.08, 7.84], [8.35, 3.68, 9.2], [2.16, 1.11, 10.03], [4.85, 2.01, 10.0]], "H": [[3.9, 1.81, 0.61], [0.75, 4.16, 6.35], [7.34, 5.16, 2.98], [0.51, 3.07, 1.9], [11.16, 3.96, 3.89], [6.56, 2.06, 1.2], [8.09, 3.3, 10.2], [2.74, 6.17, 5.29], [3.96, 4.02, 7.14], [2.57, 4.41, 5.14], [9.2, 4.73, 0.16], [2.87, 2.92, 2.43], [0.72, 1.79, 3.1], [5.08, 5.58, 1.47], [4.47, 3.62, 2.45], [7.5, 3.46, 0.66], [6.42, 3.87, 5.61], [3.13, 4.54, 1.78], [11.3, 7.05, 4.58], [7.76, 1.38, 6.38], [7.94, 2.98, 8.46], [10.58, 3.75, 6.76], [0.8, 3.09, 7.71], [5.32, 2.44, 9.1], [8.52, 2.71, 2.92], [10.41, 2.56, 4.66], [10.18, 1.5, 7.04], [3.14, 2.5, 8.74], [9.56, 4.1, 4.64], [6.42, 3.58, 3.22], [9.43, 1.1, 11.75], [7.48, 1.98, 11.74], [11.41, 4.36, 1.06], [9.41, 3.99, 2.12], [4.13, 5.17, 4.87]], "N": [[6.08, 6.98, 6.34], [8.4, 5.73, 7.31], [11.05, 3.73, 10.6], [8.32, 6.5, 10.0], [2.47, 10.66, 8.04], [8.67, 7.07, 4.89], [5.92, 5.49, 8.83]], "Si": [[10.16, 5.96, 7.47], [10.22, 3.49, 9.08], [4.9, 10.55, 11.45], [8.41, 9.33, 12.04], [2.29, 8.73, 3.81], [10.66, 4.79, 11.9], [4.97, 6.25, 7.54], [10.86, 9.58, 6.54], [7.49, 11.53, 9.16], [5.1, 5.4, 10.43], [4.89, 0.08, 7.3], [6.56, 10.22, 1.16], [5.21, 8.59, 10.22], [9.48, 11.86, 3.05], [1.55, 11.66, 9.1], [1.62, 11.81, 5.61], [1.0, 10.44, 11.0], [6.18, 8.42, 2.66], [10.27, 7.38, 5.61], [3.8, 8.06, 8.42], [2.81, 7.93, 1.47], [10.53, 1.7, 1.93], [7.54, 6.14, 5.85], [7.37, 7.54, 10.95], [9.58, 10.14, 4.67], [9.41, 10.73, 10.36], [7.2, 0.07, 6.87], [10.0, 8.3, 1.45], [2.76, 11.73, 2.07], [0.83, 8.32, 10.08], [4.55, 11.8, 3.78], [11.17, 7.05, 11.69], [11.48, 2.02, 10.76], [11.04, 10.36, 2.04], [8.53, 8.17, 3.51], [5.33, 0.2, 9.73], [3.62, 1.19, 5.52], [4.59, 9.39, 4.26], [5.03, 7.03, 1.12], [7.66, 5.35, 8.83], [2.61, 5.27, 10.38], [9.95, 7.14, 9.54], [1.16, 8.8, 6.1], [5.97, 8.76, 6.29], [1.52, 7.51, 8.02], [5.33, 3.18, 11.45], [11.96, 11.77, 7.39], [1.15, 0.85, 0.85], [7.38, 10.42, 5.24], [1.97, 5.25, 8.09], [3.92, 10.05, 7.23], [2.53, 3.13, 11.18], [1.56, 6.91, 11.73], [2.84, 10.09, 0.44], [1.09, 10.74, 3.42], [7.02, 9.29, 8.52], [6.96, 11.53, 3.11], [9.46, 9.21, 8.56], [11.27, 11.47, 0.02]]}}, "density": {"method": "It's an input.", "g_per_cm3": 1.95}, "pressure": {"method": "The static pressure at that density, in r²SCAN+rVV10 by our DFT code.", "known_error": "It was within 1.5 GPa of VASP's in 19 films. It depends on the quench, and isn't a prediction of a deposited film's stress.", "gpa": -2.1}, "thermal_conductivity": {"method": "Calculated by the harmonic theory of Allen and Feldman, in r²SCAN+rVV10 without spin, by our plane-wave PAW DFT code. That relaxed the cell's atoms again at its volume, to 0.003 eV/Å, and found its force constants by perturbation theory, at 500 eV and the k-point (¼, ¼, ¼). They were interpolated to 4×4×4 wavevectors. The long-ranged forces of the Born charges are left out in this cell, where the filled and empty levels at that k-point, which may be a defect's, lie within 0.5 eV, and the levels there are smeared by 0.05 eV. A mode's diffusivity sums its couplings to the others by the heat flux, and we gave that sum's delta function a Gaussian's standard deviation of 1.2 meV, which is four spacings of the lower half of the modes. The modes have Bose–Einstein statistics, and the structure is frozen at every temperature. Anharmonicity, the long free paths of sound waves, any electrons' heat and a film's interfaces are left out.", "known_error": "It failed its check, and can read far too low. For 17 films of silicon nitride, silicon and carbon at room temperature, it gave a median 0.7 of the measured value, and 0.4 to 1.0 for eight in ten. It told them apart no better than one constant does. Hydrogenated silicon came out at a third of the measured value, and a bulk diamond-like carbon at under a tenth. Three carbon films read 0.8 to 1.5 at room temperature, and 0.4 to 0.9 at 100 K.", "at_300_k_w_per_m_k": 0.489, "along_x_y_and_z_at_300_k_w_per_m_k": [0.562, 0.391, 0.515], "by_temperature_w_per_m_k": {"100 K": 0.292, "150 K": 0.383, "200 K": 0.436, "250 K": 0.469, "300 K": 0.489, "400 K": 0.513, "500 K": 0.526, "600 K": 0.533}}, "notes_on_the_results": {"caution": ["Some or all of this glass's cells have partly unmixed, into domains about as wide as a cell. So the values can depend on the cell's size, and needn't be a uniform glass's."], "remarks": ["1 of the 6 melts ended with crystallites or stacked layers, and is left out.", "The cells together hold free molecules, which a real film might lose: 2 C2H6, 3 CH4."]}, "run_times": ["r²SCAN+rVV10 relaxation, perturbation theory and Allen–Feldman sums in our DFT code (123 atoms): 1,840 s on 16 vCPUs (AMD EPYC)."]}